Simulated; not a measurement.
{"formula": "Ca2AgGa", "space_group": "Amm2", "property": "plasma frequency and Fermi velocity", "method": {"name": "r²SCAN", "program": "The DFT code and BoltzTraP2 26.3.1", "known_error": "In our tests on 28 metals, its plasma frequencies missed the measured ones by 13% in the median and were mostly too high, most of all in the magnets Fe and FeSn, at 1.7 and 2.6 times the measured."}, "notes": ["BoltzTraP2 interpolated the bands from 318 irreducible k-points. The sums over the Fermi surface are at 300 K, without spin–orbit coupling. The plasma frequency is Drude's, unscreened. All electrons are taken to have one mean free path λ, which isn't calculated. Correlations that make electrons heavier are left out."], "values": {"plasma_frequency_eV": 4.1, "rms_fermi_velocity_1e5_m_per_s": 4.51, "resistivity_times_mean_free_path_1e-16_ohm_m2": 14.9, "lowest_plasma_frequency_eV": 3.37, "highest_plasma_frequency_eV": 4.52, "resistivity_times_mean_free_path_along_best_axis_1e-16_ohm_m2": 12.4, "resistivity_times_mean_free_path_along_worst_axis_1e-16_ohm_m2": 20.1}, "structure": {"cell": {"a": 4.693, "b": 4.01, "c": 11.213}, "sites": [["Ca", "2a", 0, 0, 0], ["Ca", "2b", 0.5, 0, 0.2892], ["Ag", "2a", 0, 0, 0.7062], ["Ga", "2b", 0.5, 0, 0.5765]], "relaxed_in": "r²SCAN", "starting_structure": "a calculated one from the Materials Project"}, "ground_state": {"method": "r²SCAN", "program": "dft", "energy_above_hull_meV_per_atom": 46, "magnetic_order": "none"}, "notes_on_the_results": {"notes": ["The plasma frequency is 4.52 eV along b, 4.33 along a and 3.37 along c, with a root mean square of 4.10. On their own k-mesh, these sums have 0.84 states per eV and atom at the Fermi level.", "The resistivity times λ is 12.4 × 10⁻¹⁶ Ω m² along a, 14.2 along b and 20.1 along c, with a harmonic mean of 14.9."]}, "run_times": {"this_property": ["r²SCAN single point with band energies, 3 runs (4 atoms, 420 k-points): from 18 s (bands at 136 k-points) to 28 s (bands at 320 k-points) on 4 vCPUs (AMD EPYC), summing to 66 s.", "BoltzTraP2, band interpolation and Boltzmann transport, 2 runs (4 atoms, 4 bands): 6 s (136 irreducible k-points) and 6 s (318 irreducible k-points) on 4 vCPUs (AMD EPYC).", "Together these used 5.2 vCPU-minutes."]}}